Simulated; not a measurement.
{"formula": "Cs", "space_group": "Im-3m", "property": "relaxed structure and ground state", "method": {"name": "BLYP", "program": "dft", "in_general": "The crystal is relaxed with density functional theory in a plane-wave PAW code, using BLYP, a GGA functional, with spin. DFT starts from a learned potential's guess (PET-MAD or PET-OMat) where that lies near the starting structure, and from the starting structure too where the guess goes far. A few collinear magnetic orders are tried wherever a moment survives, and the relaxation keeps the starting symmetry unless such an order lowers it. All this is at 0 K, for perfectly ordered crystals, without zero-point energy, spin–orbit coupling, a Hubbard U or long-range dispersion forces."}, "values": {"volume_Å3_per_atom": 124.47, "density_g_per_cm3": 1.77, "formation_energy_eV_per_atom": 0.0, "band_gap_eV": 0.0, "magnetic_order": "none"}, "structure": {"cell": {"a": 6.291}, "sites": [["Cs", "2a", 0, 0, 0]], "relaxed_in": "BLYP", "starting_structure": "a measured one from the Crystallography Open Database", "before_relaxation": {"space_group": "Im-3m", "cell": {"a": 6.067}, "sites": [["Cs", "2a", 0, 0, 0]]}}, "measured": ["Measured at 78 K: a = 6.067 Å (Barrett, Acta Crystallographica, 1956; COD 9011011). The relaxed volume is 11.5% larger."], "notes_on_the_results": {"notes": ["Relaxed Cs: space group Im-3m, 1 atom in the primitive cell, 124.47 Å³ per atom, 1.77 g/cm³", "Neighbours: Cs has 8 Cs at 5.45 Å [cube].", "Formation energy: 0.000 eV per atom, from bcc Cs (space group Im-3m).", "Magnetism: no moments survive from a start with parallel spins.", "Band gap (BLYP): none, so it is a metal. The density of states at the Fermi level, averaged over about 0.1 eV, is 1.42 per eV per atom."]}, "run_times": {"this_calculation": ["BLYP single point (1 atom, 5×5×5 k-mesh, spin-polarised): 4 s on 4 vCPUs (AMD EPYC).", "BLYP relaxation, 2 runs (1 atom): 6 s (10×10×10 k-mesh, 6 steps) and 6 s (12×12×12 k-mesh, 2 steps) on 4 vCPUs (AMD EPYC).", "BLYP single point with band energies (1 atom, 7×7×7 k-mesh, bands at 72 k-points): 4 s on 4 vCPUs (AMD EPYC).", "Together these used 80 vCPU-seconds."]}}